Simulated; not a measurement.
{"material": "amorphous Y₀.₉Ge₀.₁O₁.₅₅ on SiGe₃", "family": "amorphous insulators on silicon, germanium and other cubic channels", "design": {"channel": "SiGe3", "host": "Y", "guest": "Ge", "share": 0.1, "nitrogen": 0}, "what": "one periodic stack of amorphous Y₀.₉Ge₀.₁O₁.₅₅ and SiGe₃(001), with two interfaces", "formula": "Y42Ge69O89Si24", "method": "A stack is periodic, with two abrupt interfaces on SiGe₃(001), and has no native oxide, interlayer, hydrogen or fixed charge. The insulator has just enough extra anions to take the electrons of the faces' cut bonds. The channel is an unstrained, ordered cell of eight atoms, and not a random alloy. The insulator was melted and quenched between the faces by the learned potential PET-MAD, with every mass set to 25 u, under restraints that keep the channel whole, its back bonds free of anions, the anions apart and the film unpolarised. Then r²SCAN relaxed it for up to about eight steps at one k-point, with the channel's inner planes held, and lined up the two sides by the potentials at their atoms. The insulator's edges are medians over 6 cells of the glass alone, which PET-MAD quenched and r²SCAN relaxed. They are from PBE0 with 1/ε∞ of exact exchange, in one snapshot of PET-MAD's zero-point and 300 K vibrations. The channel's edges are HSE06's at r²SCAN's lattice, with the valence edge raised as spin–orbit coupling raises r²SCAN's. The code is our DFT code, but for the channel's lattice and spin–orbit shift and the glass's ε∞, which are VASP's.", "check_against_measurements": {"summary": "This method failed its check, against internal photoemission from one group on 12 channels and photoemission from seven groups on silicon. Between channels, a change in the insulator's conduction edge over the channel's valence edge was 0.68 eV off (root mean square), where 0.5 was allowed and predicting no change gives 0.70. A change of insulator was 0.69 eV off for electrons, against 0.64, and 0.87 for holes, against 0.92. Without silica, both were about twice as far off as predicting no change. Against internal photoemission, the conduction edges of insulators other than silica lay 0.5 eV too low on silicon, on average, and 0.5 eV too high on germanium. Barriers for holes were 0.7 eV too high on average, and Al₂O₃'s and HfO₂'s on silicon 0.9 to 2.3 eV too high. Nine of the alloy channels weren't compared, SiGe among them. The channel's gap, which the barrier for electrons subtracts, is unchecked, as are the density, the permittivity and the bonds.", "properties": {}}, "caveats": ["The potential feels no long-range field, and it sets where the ions near the interface end up, and so the interface's dipole. Melting eight pairs again in r²SCAN moved their mean barriers by up to 0.7 eV, and the standard errors leave that out.", "A stack has a gap if r²SCAN gives it over 0.3 eV at its one k-point. The others are averaged in, and the mean is unsound if they are the majority.", "By our own rule, a cell is partly crystallised if its cations' strongest Bragg peak is over half a perfect crystal's. Glassy ones have 0.15 to 0.4 of it, and some lie between.", "The hybrid's gaps of these glasses can miss those of real films by about 2 eV either way. Silica's is 9.9 eV against a measured 8.9 (Afanas'ev and Stesmans, 2000)."], "this_stack": {"electron_barrier_ev": 2.148, "hole_barrier_ev": 2.702, "r2scan_gap_at_one_k_point_ev": 1.189}, "mean_of_all_stacks": {"electron_barrier_ev": 1.948, "hole_barrier_ev": 2.901, "percent_with_a_gap": 100.0}, "partly_crystallised": false, "strongest_bragg_peak_of_the_cations": 0.317, "mean_atom_of_the_channel_faces": {"bonds_to_insulator_anions": 2.062, "bonds_to_insulator_cations": 0.0, "bonds_along_the_face": 0.0, "share_with_under_four_bonds": 0.0}, "largest_force_left_ev_angstrom": 0.085, "quench_ps": 13.8, "structure_from_learned_potential": {"lattice_angstrom": [[11.229, 0.0, 0.0], [0.0, 11.229, 0.0], [0.0, 0.0, 33.006]], "sites_fractional": [["Ge", 0.0293, 0.0274, 0.4256], ["Ge", 0.242, 0.2476, 0.427], ["Ge", 0.0241, 0.5216, 0.4215], ["Ge", 0.2294, 0.7347, 0.4285], ["Ge", 0.5202, 0.0183, 0.423], ["Ge", 0.7411, 0.2405, 0.4247], ["Ge", 0.5185, 0.5171, 0.4234], ["Ge", 0.7306, 0.7348, 0.4247], ["Ge", 0.3738, 0.1274, 0.3832], ["Ge", 0.3707, 0.6271, 0.3839], ["Ge", 0.8815, 0.1264, 0.3827], ["Ge", 0.8743, 0.6269, 0.3822], ["Si", 0.1363, 0.3828, 0.3814], ["Si", 0.1311, 0.879, 0.3841], ["Si", 0.6332, 0.3823, 0.382], ["Si", 0.6294, 0.8781, 0.3817], ["Si", 0.2511, 0.9995, 0.3413], ["Si", 0.2552, 0.5026, 0.3399], ["Si", 0.7536, 0.0013, 0.3411], ["Si", 0.7533, 0.5009, 0.3401], ["Ge", 0.0049, 0.2568, 0.3411], ["Ge", 0.0021, 0.7573, 0.3417], ["Ge", 0.5031, 0.2549, 0.3416], ["Ge", 0.4995, 0.753, 0.3416], ["Ge", 0.1264, 0.1236, 0.2977], ["Ge", 0.3736, 0.3764, 0.2977], ["Ge", 0.1264, 0.6236, 0.2977], ["Ge", 0.3736, 0.8764, 0.2977], ["Ge", 0.6264, 0.1236, 0.2977], ["Ge", 0.8736, 0.3764, 0.2977], ["Ge", 0.6264, 0.6236, 0.2977], ["Ge", 0.8736, 0.8764, 0.2977], ["Ge", 0.0014, 0.9986, 0.2542], ["Ge", 0.2486, 0.2514, 0.2542], ["Ge", 0.0014, 0.4986, 0.2542], ["Ge", 0.2486, 0.7514, 0.2542], ["Ge", 0.5014, 0.9986, 0.2542], ["Ge", 0.7486, 0.2514, 0.2542], ["Ge", 0.5014, 0.4986, 0.2542], ["Ge", 0.7486, 0.7514, 0.2542], ["Ge", 0.3736, 0.1236, 0.2117], ["Ge", 0.3736, 0.6236, 0.2117], ["Ge", 0.8736, 0.1236, 0.2117], ["Ge", 0.8736, 0.6236, 0.2117], ["Si", 0.1264, 0.3764, 0.2117], ["Si", 0.1264, 0.8764, 0.2117], ["Si", 0.6264, 0.3764, 0.2117], ["Si", 0.6264, 0.8764, 0.2117], ["Si", 0.2486, 0.9986, 0.1701], ["Si", 0.2486, 0.4986, 0.1701], ["Si", 0.7486, 0.9986, 0.1701], ["Si", 0.7486, 0.4986, 0.1701], ["Ge", 0.0014, 0.2514, 0.1701], ["Ge", 0.0014, 0.7514, 0.1701], ["Ge", 0.5014, 0.2514, 0.1701], ["Ge", 0.5014, 0.7514, 0.1701], ["Ge", 0.1264, 0.1236, 0.1276], ["Ge", 0.3736, 0.3764, 0.1276], ["Ge", 0.1264, 0.6236, 0.1276], ["Ge", 0.3736, 0.8764, 0.1276], ["Ge", 0.6264, 0.1236, 0.1276], ["Ge", 0.8736, 0.3764, 0.1276], ["Ge", 0.6264, 0.6236, 0.1276], ["Ge", 0.8736, 0.8764, 0.1276], ["Ge", 0.0005, 0.0058, 0.0815], ["Ge", 0.2553, 0.2471, 0.0858], ["Ge", 0.009, 0.4908, 0.0826], ["Ge", 0.25, 0.7524, 0.0823], ["Ge", 0.5042, 0.9979, 0.0836], ["Ge", 0.7549, 0.2487, 0.0795], ["Ge", 0.5045, 0.4964, 0.0845], ["Ge", 0.7512, 0.7463, 0.0874], ["Ge", 0.3601, 0.1054, 0.0413], ["Ge", 0.3729, 0.6135, 0.0413], ["Ge", 0.8795, 0.1231, 0.0304], ["Ge", 0.8709, 0.6179, 0.0458], ["Si", 0.1452, 0.3693, 0.04], ["Si", 0.1382, 0.8927, 0.0407], ["Si", 0.6322, 0.3839, 0.0398], ["Si", 0.6398, 0.873, 0.045], ["Si", 0.2108, 0.9826, 0.9789], ["Si", 0.286, 0.4673, 0.996], ["Si", 0.7761, 0.9532, 0.9963], ["Si", 0.7414, 0.5253, 0.9977], ["Ge", 0.0533, 0.2338, 0.9904], ["Ge", 0.9901, 0.7644, 0.0117], ["Ge", 0.4875, 0.2554, 0.0071], ["Ge", 0.5211, 0.7323, 0.0065], ["O", 0.6104, 0.1533, 0.7804], ["Y", 0.1373, 0.0796, 0.7445], ["O", 0.2141, 0.3218, 0.5622], ["Y", 0.01, 0.2856, 0.8146], ["O", 0.7723, 0.9794, 0.8024], ["O", 0.9502, 0.4275, 0.4566], ["O", 0.2967, 0.8023, 0.4687], ["Ge", 0.2768, 0.1526, 0.6703], ["Y", 0.9173, 0.7699, 0.6048], ["Y", 0.1997, 0.771, 0.7595], ["O", 0.83, 0.7783, 0.7529], ["Y", 0.2753, 0.7179, 0.931], ["O", 0.6917, 0.3426, 0.8744], ["Y", 0.1489, 0.1978, 0.5182], ["O", 0.7746, 0.7749, 0.4736], ["Y", 0.0071, 0.5141, 0.9349], ["Y", 0.1498, 0.6578, 0.6628], ["Y", 0.6569, 0.7365, 0.9214], ["Y", 0.6488, 0.8266, 0.7748], ["O", 0.4979, 0.0131, 0.5566], ["O", 0.4999, 0.9109, 0.8135], ["Y", 0.7088, 0.1083, 0.664], ["O", 0.5966, 0.5731, 0.8909], ["O", 0.3759, 0.1888, 0.8092], ["Y", 0.432, 0.5912, 0.7391], ["Y", 0.5346, 0.3615, 0.6725], ["Y", 0.7934, 0.5185, 0.6641], ["O", 0.5971, 0.5026, 0.715], ["O", 0.1455, 0.111, 0.971], ["O", 0.1348, 0.1956, 0.6848], ["Y", 0.5447, 0.2598, 0.8349], ["O", 0.4686, 0.4467, 0.4658], ["O", 0.2536, 0.9611, 0.7873], ["O", 0.2951, 0.5704, 0.5365], ["Y", 0.1309, 0.5828, 0.837], ["O", 0.0457, 0.7263, 0.8027], ["O", 0.5473, 0.6693, 0.7876], ["O", 0.9758, 0.308, 0.5323], ["O", 0.4956, 0.4171, 0.8029], ["O", 0.1454, 0.2639, 0.7653], ["O", 0.6103, 0.4983, 0.6303], ["Y", 0.6623, 0.6489, 0.5169], ["Y", 0.7156, 0.3915, 0.7547], ["Ge", 0.4491, 0.8866, 0.8619], ["O", 0.3541, 0.9985, 0.9775], ["O", 0.2998, 0.621, 0.6192], ["Y", 0.0504, 0.4174, 0.5936], ["Y", 0.155, 0.9484, 0.5935], ["O", 0.6207, 0.6287, 0.4448], ["Y", 0.9306, 0.6073, 0.7611], ["O", 0.0436, 0.9256, 0.8642], ["O", 0.3147, 0.4334, 0.7309], ["O", 0.6424, 0.6299, 0.9836], ["O", 0.8331, 0.2396, 0.7841], ["O", 0.979, 0.4664, 0.8721], ["Ge", 0.8742, 0.3747, 0.4995], ["O", 0.1732, 0.883, 0.9451], ["O", 0.6689, 0.2647, 0.704], ["O", 0.5803, 0.8913, 0.891], ["O", 0.6289, 0.1322, 0.4388], ["O", 0.8023, 0.9338, 0.6393], ["Y", 0.9562, 0.9052, 0.8023], ["Y", 0.375, 0.8913, 0.521], ["Y", 0.1177, 0.4089, 0.7177], ["O", 0.2984, 0.6271, 0.7933], ["Y", 0.4362, 0.0436, 0.7694], ["O", 0.8569, 0.4255, 0.6107], ["O", 0.0998, 0.466, 0.6548], ["O", 0.2534, 0.8031, 0.5674], ["O", 0.7939, 0.519, 0.8005], ["O", 0.8016, 0.4759, 0.9562], ["O", 0.0998, 0.6239, 0.7243], ["O", 0.551, 0.5151, 0.5501], ["O", 0.2861, 0.4717, 0.8573], ["O", 0.8354, 0.6977, 0.8987], ["Y", 0.2959, 0.3612, 0.7942], ["O", 0.4867, 0.9887, 0.4737], ["O", 0.1276, 0.1442, 0.4444], ["Y", 0.4539, 0.1529, 0.5987], ["O", 0.1171, 0.6694, 0.8971], ["O", 0.0715, 0.8342, 0.6455], ["O", 0.8744, 0.4555, 0.7206], ["O", 0.5383, 0.7818, 0.6351], ["O", 0.5224, 0.2647, 0.5451], ["Ge", 0.7591, 0.106, 0.7705], ["O", 0.1182, 0.6281, 0.4457], ["Y", 0.5898, 0.3819, 0.9252], ["O", 0.5594, 0.2018, 0.9618], ["Y", 0.4869, 0.6336, 0.5992], ["O", 0.1623, 0.2406, 0.8581], ["O", 0.236, 0.0416, 0.5414], ["O", 0.881, 0.6863, 0.6652], ["Y", 0.3867, 0.4055, 0.5226], ["O", 0.2942, 0.0387, 0.6334], ["O", 0.4698, 0.7744, 0.9572], ["Y", 0.5076, 0.0183, 0.9395], ["O", 0.7731, 0.2652, 0.4782], ["O", 0.7815, 0.477, 0.523], ["O", 0.688, 0.9553, 0.9579], ["O", 0.0369, 0.0856, 0.8023], ["O", 0.3259, 0.7403, 0.7064], ["O", 0.0674, 0.4621, 0.7893], ["Y", 0.8651, 0.9026, 0.5162], ["O", 0.7721, 0.7596, 0.5604], ["Y", 0.6761, 0.3885, 0.5782], ["Y", 0.4393, 0.8938, 0.6752], ["Y", 0.8991, 0.8673, 0.6956], ["O", 0.5507, 0.0262, 0.6407], ["O", 0.3691, 0.0049, 0.8841], ["O", 0.0721, 0.6206, 0.5858], ["Y", 0.454, 0.5871, 0.8376], ["O", 0.6213, 0.2477, 0.6223], ["O", 0.5444, 0.916, 0.7296], ["O", 0.375, 0.2604, 0.6528], ["O", 0.3764, 0.75, 0.8733], ["O", 0.992, 0.9023, 0.5646], ["Y", 0.6342, 0.898, 0.5891], ["O", 0.5258, 0.7652, 0.5473], ["O", 0.2416, 0.5223, 0.9523], ["O", 0.0479, 0.9066, 0.7389], ["O", 0.8886, 0.8658, 0.9811], ["O", 0.3882, 0.3694, 0.9803], ["O", 0.9703, 0.9887, 0.4715], ["Y", 0.9939, 0.8146, 0.9134], ["O", 0.7349, 0.0184, 0.5401], ["O", 0.8028, 0.0464, 0.7226], ["O", 0.4468, 0.3039, 0.8927], ["O", 0.0734, 0.3316, 0.9479], ["O", 0.3284, 0.0688, 0.7131], ["Ge", 0.2229, 0.6509, 0.5724], ["Y", 0.2586, 0.3392, 0.9034], ["Y", 0.7886, 0.5163, 0.8635], ["O", 0.0402, 0.6823, 0.9696], ["Y", 0.1916, 0.049, 0.8456], ["Y", 0.6028, 0.1172, 0.5103], ["O", 0.2779, 0.288, 0.4772]]}, "structure_after_r2scan": {"lattice_angstrom": [[11.229, 0.0, 0.0], [0.0, 11.229, 0.0], [0.0, 0.0, 33.006]], "sites_fractional": [["Ge", 0.0178, 0.0244, 0.4247], ["Ge", 0.232, 0.2437, 0.4258], ["Ge", 0.017, 0.5172, 0.4224], ["Ge", 0.222, 0.7314, 0.4258], ["Ge", 0.5104, 0.0149, 0.4215], ["Ge", 0.729, 0.2358, 0.4229], ["Ge", 0.5084, 0.5134, 0.4228], ["Ge", 0.7214, 0.7313, 0.424], ["Ge", 0.3671, 0.1265, 0.3826], ["Ge", 0.3654, 0.6243, 0.3828], ["Ge", 0.8734, 0.1249, 0.3821], ["Ge", 0.8682, 0.6237, 0.3831], ["Si", 0.1295, 0.3816, 0.3815], ["Si", 0.1242, 0.8783, 0.3838], ["Si", 0.6257, 0.3809, 0.3818], ["Si", 0.6235, 0.8759, 0.3816], ["Si", 0.2473, 0.9971, 0.3406], ["Si", 0.251, 0.4991, 0.3392], ["Si", 0.7492, 0.9982, 0.3403], ["Si", 0.7499, 0.4982, 0.3398], ["Ge", 0.0014, 0.2542, 0.3407], ["Ge", 0.9984, 0.7537, 0.3415], ["Ge", 0.4997, 0.2522, 0.3409], ["Ge", 0.4966, 0.7501, 0.3407], ["Ge", 0.1264, 0.1236, 0.2977], ["Ge", 0.3736, 0.3764, 0.2977], ["Ge", 0.1264, 0.6236, 0.2977], ["Ge", 0.3736, 0.8764, 0.2977], ["Ge", 0.6264, 0.1236, 0.2977], ["Ge", 0.8736, 0.3764, 0.2977], ["Ge", 0.6264, 0.6236, 0.2977], ["Ge", 0.8736, 0.8764, 0.2977], ["Ge", 0.0014, 0.9986, 0.2542], ["Ge", 0.2486, 0.2514, 0.2542], ["Ge", 0.0014, 0.4986, 0.2542], ["Ge", 0.2486, 0.7514, 0.2542], ["Ge", 0.5014, 0.9986, 0.2542], ["Ge", 0.7486, 0.2514, 0.2542], ["Ge", 0.5014, 0.4986, 0.2542], ["Ge", 0.7486, 0.7514, 0.2542], ["Ge", 0.3736, 0.1236, 0.2117], ["Ge", 0.3736, 0.6236, 0.2117], ["Ge", 0.8736, 0.1236, 0.2117], ["Ge", 0.8736, 0.6236, 0.2117], ["Si", 0.1264, 0.3764, 0.2117], ["Si", 0.1264, 0.8764, 0.2117], ["Si", 0.6264, 0.3764, 0.2117], ["Si", 0.6264, 0.8764, 0.2117], ["Si", 0.2486, 0.9986, 0.1701], ["Si", 0.2486, 0.4986, 0.1701], ["Si", 0.7486, 0.9986, 0.1701], ["Si", 0.7486, 0.4986, 0.1701], ["Ge", 0.0014, 0.2514, 0.1701], ["Ge", 0.0014, 0.7514, 0.1701], ["Ge", 0.5014, 0.2514, 0.1701], ["Ge", 0.5014, 0.7514, 0.1701], ["Ge", 0.1264, 0.1236, 0.1276], ["Ge", 0.3736, 0.3764, 0.1276], ["Ge", 0.1264, 0.6236, 0.1276], ["Ge", 0.3736, 0.8764, 0.1276], ["Ge", 0.6264, 0.1236, 0.1276], ["Ge", 0.8736, 0.3764, 0.1276], ["Ge", 0.6264, 0.6236, 0.1276], ["Ge", 0.8736, 0.8764, 0.1276], ["Ge", 0.9989, 0.0052, 0.0812], ["Ge", 0.2574, 0.2463, 0.0863], ["Ge", 0.008, 0.4902, 0.083], ["Ge", 0.2484, 0.7523, 0.0826], ["Ge", 0.5021, 0.0002, 0.0839], ["Ge", 0.7544, 0.247, 0.0801], ["Ge", 0.5033, 0.4954, 0.0848], ["Ge", 0.7503, 0.7455, 0.0871], ["Ge", 0.3484, 0.098, 0.0421], ["Ge", 0.3676, 0.6097, 0.0417], ["Ge", 0.8724, 0.118, 0.0297], ["Ge", 0.8657, 0.6115, 0.0452], ["Si", 0.142, 0.3653, 0.0409], ["Si", 0.1332, 0.8885, 0.0401], ["Si", 0.6255, 0.3759, 0.0402], ["Si", 0.6328, 0.87, 0.0449], ["Si", 0.1989, 0.9764, 0.9771], ["Si", 0.2812, 0.462, 0.9963], ["Si", 0.7669, 0.946, 0.9953], ["Si", 0.732, 0.5175, 0.9987], ["Ge", 0.0474, 0.2292, 0.992], ["Ge", 0.9845, 0.7582, 0.0114], ["Ge", 0.4783, 0.2447, 0.0085], ["Ge", 0.5144, 0.7274, 0.0067], ["O", 0.5915, 0.1315, 0.7838], ["Y", 0.1192, 0.0662, 0.7434], ["O", 0.1882, 0.3253, 0.5588], ["Y", 0.9919, 0.272, 0.8125], ["O", 0.7576, 0.9616, 0.8019], ["O", 0.961, 0.4266, 0.4624], ["O", 0.2883, 0.7933, 0.4672], ["Ge", 0.2561, 0.1373, 0.6691], ["Y", 0.8812, 0.7816, 0.6047], ["Y", 0.1854, 0.7569, 0.7586], ["O", 0.8124, 0.7614, 0.7513], ["Y", 0.2582, 0.712, 0.9321], ["O", 0.6696, 0.3261, 0.8748], ["Y", 0.1262, 0.1978, 0.5159], ["O", 0.7616, 0.7715, 0.4731], ["Y", 0.9898, 0.5094, 0.935], ["Y", 0.091, 0.6476, 0.6594], ["Y", 0.6434, 0.7214, 0.9211], ["Y", 0.632, 0.8146, 0.7731], ["O", 0.4718, 0.0109, 0.5543], ["O", 0.4792, 0.8919, 0.8109], ["Y", 0.676, 0.0943, 0.6663], ["O", 0.5812, 0.5581, 0.8915], ["O", 0.3548, 0.1753, 0.8078], ["Y", 0.4191, 0.5798, 0.7409], ["Y", 0.5069, 0.3514, 0.6737], ["Y", 0.7596, 0.5175, 0.6646], ["O", 0.584, 0.4942, 0.7138], ["O", 0.1352, 0.1071, 0.9705], ["O", 0.1149, 0.182, 0.6839], ["Y", 0.5226, 0.2432, 0.8354], ["O", 0.4558, 0.4505, 0.4664], ["O", 0.2342, 0.9481, 0.7861], ["O", 0.2955, 0.5651, 0.5498], ["Y", 0.1143, 0.5695, 0.837], ["O", 0.0294, 0.7107, 0.8016], ["O", 0.5362, 0.6544, 0.7895], ["O", 0.9488, 0.2991, 0.5339], ["O", 0.4794, 0.4024, 0.8027], ["O", 0.1289, 0.2517, 0.7635], ["O", 0.5765, 0.4889, 0.6299], ["Y", 0.641, 0.6459, 0.5157], ["Y", 0.6936, 0.3802, 0.7549], ["Ge", 0.435, 0.8703, 0.8603], ["O", 0.3407, 0.9827, 0.9707], ["O", 0.2645, 0.6559, 0.6244], ["Y", 0.0207, 0.412, 0.5912], ["Y", 0.129, 0.9458, 0.5916], ["O", 0.6104, 0.6261, 0.4434], ["Y", 0.9149, 0.5894, 0.7607], ["O", 0.0299, 0.9115, 0.8623], ["O", 0.306, 0.417, 0.729], ["O", 0.6363, 0.6249, 0.9848], ["O", 0.8125, 0.226, 0.7837], ["O", 0.965, 0.4548, 0.8727], ["Ge", 0.8591, 0.3748, 0.499], ["O", 0.1521, 0.8793, 0.9435], ["O", 0.6303, 0.2467, 0.7076], ["O", 0.5675, 0.8741, 0.8889], ["O", 0.6171, 0.1295, 0.4386], ["O", 0.7742, 0.922, 0.64], ["Y", 0.9419, 0.8908, 0.8013], ["Y", 0.3512, 0.89, 0.5189], ["Y", 0.111, 0.3958, 0.7147], ["O", 0.2828, 0.6083, 0.7932], ["Y", 0.4179, 0.0294, 0.7681], ["O", 0.827, 0.4252, 0.6114], ["O", 0.0766, 0.4512, 0.6524], ["O", 0.215, 0.8018, 0.5599], ["O", 0.7829, 0.499, 0.8016], ["O", 0.7912, 0.4675, 0.957], ["O", 0.0854, 0.6094, 0.7227], ["O", 0.5349, 0.5121, 0.5491], ["O", 0.2689, 0.4557, 0.8568], ["O", 0.8244, 0.6792, 0.9], ["Y", 0.2777, 0.3499, 0.7931], ["O", 0.4686, 0.9858, 0.4716], ["O", 0.1153, 0.1428, 0.4428], ["Y", 0.4316, 0.1464, 0.5983], ["O", 0.1035, 0.6591, 0.8967], ["O", 0.0397, 0.8386, 0.6444], ["O", 0.8447, 0.4486, 0.7192], ["O", 0.519, 0.7695, 0.6326], ["O", 0.4983, 0.2631, 0.5456], ["Ge", 0.7402, 0.0911, 0.7713], ["O", 0.1123, 0.626, 0.4445], ["Y", 0.5671, 0.3654, 0.9259], ["O", 0.5459, 0.1901, 0.9624], ["Y", 0.454, 0.625, 0.5965], ["O", 0.1415, 0.2275, 0.8571], ["O", 0.2107, 0.0431, 0.5405], ["O", 0.8718, 0.6751, 0.6634], ["Y", 0.3681, 0.4025, 0.5222], ["O", 0.2725, 0.028, 0.6312], ["O", 0.4619, 0.7633, 0.9572], ["Y", 0.497, 0.0078, 0.937], ["O", 0.7625, 0.268, 0.4751], ["O", 0.7643, 0.4754, 0.5223], ["O", 0.6807, 0.9476, 0.9563], ["O", 0.0195, 0.0733, 0.8011], ["O", 0.3309, 0.7377, 0.7142], ["O", 0.0543, 0.4485, 0.7881], ["Y", 0.8423, 0.9066, 0.5145], ["O", 0.745, 0.7621, 0.5582], ["Y", 0.6529, 0.3832, 0.579], ["Y", 0.4217, 0.8767, 0.6745], ["Y", 0.879, 0.8604, 0.696], ["O", 0.5248, 0.0143, 0.6382], ["O", 0.3582, 0.9927, 0.8808], ["O", 0.0467, 0.6145, 0.585], ["Y", 0.4378, 0.571, 0.8386], ["O", 0.5976, 0.2394, 0.6239], ["O", 0.5369, 0.9139, 0.7268], ["O", 0.35, 0.2497, 0.6521], ["O", 0.3606, 0.7357, 0.8734], ["O", 0.9612, 0.9096, 0.5647], ["Y", 0.6038, 0.892, 0.5862], ["O", 0.498, 0.7617, 0.5456], ["O", 0.2352, 0.5158, 0.9529], ["O", 0.0313, 0.8916, 0.7381], ["O", 0.8799, 0.8583, 0.9813], ["O", 0.3846, 0.3652, 0.9815], ["O", 0.9566, 0.9892, 0.4708], ["Y", 0.9797, 0.8047, 0.9125], ["O", 0.7081, 0.0179, 0.5383], ["O", 0.7855, 0.0361, 0.7229], ["O", 0.4248, 0.2852, 0.8934], ["O", 0.0602, 0.3266, 0.949], ["O", 0.3092, 0.0542, 0.7117], ["Ge", 0.1969, 0.655, 0.5752], ["Y", 0.2355, 0.3254, 0.9027], ["Y", 0.772, 0.4961, 0.8645], ["O", 0.0362, 0.6776, 0.969], ["Y", 0.1768, 0.037, 0.8442], ["Y", 0.5762, 0.1163, 0.5092], ["O", 0.2666, 0.283, 0.4763]]}, "definitions": "The barrier for holes is the channel's valence edge less the insulator's, and that for electrons is the insulator's conduction edge less the channel's. By our own rule, the glass's valence edge passes over one filled level for every 20 anions, which in oxides usually puts it 0.2 to 0.7 eV under the highest, and with nitrogen can put it further. Its conduction edge passes over up to as many empty levels that are spread over fewer than ten atoms.", "run_times": ["r²SCAN and HSE06 on the channel's crystal in our DFT code (8 atoms): 227 s on 16 vCPUs (AMD EPYC).", "melt, quench and vibrations of the glass with PET-MAD, 6 runs (102 atoms): 1,871 to 2,414 s each on 4 vCPUs (AMD EPYC).", "r²SCAN relaxation of the glass in our DFT code, 6 runs (102 atoms): 98 to 624 s each on 16 vCPUs (AMD EPYC, Intel Xeon).", "levels of the glass in our DFT code, once with HSE06 and twice with dielectric-dependent PBE0, 6 runs (102 atoms): 243 to 531 s each on 16 vCPUs (AMD EPYC, Intel Xeon).", "melt and quench of the insulator on the channel with PET-MAD, 10 runs (224 atoms): 868 to 2,345 s each on 16 vCPUs (AMD EPYC).", "r²SCAN relaxation of the stack in our DFT code, 10 runs (224 atoms): 247 to 515 s each on 16 vCPUs (AMD EPYC, Intel Xeon)."]}